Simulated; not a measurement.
{"formula": "Rh2(SO4)3", "space_group": "R-3", "property": "phonon spectrum", "method": {"name": "harmonic phonons by finite displacements in r²SCAN", "program": "The DFT code for the forces and phonopy 4.13 for the interpolation, with our own scripts for the force constants and sums", "known_error": "In our tests of r²SCAN on insulators without moments, the highest optical frequency at Γ, without any longitudinal shift, was typically 1.3% from the measured one (91 crystals) and the entropy at 298 K 1.2% (62), with nine in ten within about 6 and 4%, but one soft polar mode was 30% too low."}, "notes": ["The force constants are from frozen waves at 4 distinct wavevectors, on a superlattice that is at least 16 Å across.", "The LO–TO splitting is from Born charges and ε∞ found by perturbation theory with r²SCAN.", "The optical frequencies at Γ are without the shift of the longitudinal modes.", "The sums over the modes are given whether or not the crystal survives to each temperature, and leave out anharmonicity and thermal expansion.", "An instability between the calculated wavevectors could be missed, as could a weak one to a uniform strain.", "The Debye temperature is that of a Debye spectrum with the same mean frequency, and can lie far from the usual one, which rests on the sound waves.", "The dispersion's lines are in the reciprocal axes of the conventional cell, and run from Γ up to the wave that doubles the primitive cell. A point with * is interpolated, which is least sure for the lowest branches, and can make a real mode imaginary. At ζ = 0 the longitudinal modes have their shift for that direction. Only the lowest and the highest modes are listed, and … stands for the rest.", "Wavevectors q are in the reciprocal axes of the conventional cell.", "The remaining notes are on the crystal's structure and ground state.", "In our tests on compounds of Rh, Ir, Pd, Pt or Au with oxygen or a halogen, the gap in r²SCAN was typically 30 to 50% narrower than HSE06's, which may itself be too wide."], "structure": {"cell": {"a": 8.128, "c": 22.187}, "sites": [["Rh", "6c", 0, 0, 0.1432], ["Rh", "6c", 0, 0, 0.346], ["S", "18f", 0.0021, 0.2933, 0.7495], ["O", "18f", 0.0021, 0.7873, 0.1909], ["O", "18f", 0.0529, 0.2163, 0.0869], ["O", "18f", 0.0976, 0.2357, 0.3999], ["O", "18f", 0.0963, 0.5279, 0.3701]], "relaxed_in": "r²SCAN", "starting_structure": "a calculated one from the Materials Cloud three-dimensional crystals database, as copied in the data set Massive Atomic Diversity"}, "values": {"has_imaginary_modes": false, "highest_frequency_cm-1": 1248, "optical_frequencies_at_gamma_cm-1": [80, 80, 115, 117, 117, 129, 131, 131, 138, 138, 152, 152, 166, 166, 180, 180, 180, 180, 182, 184, 207, 228, 228, 233, 233, 235, 244, 266, 267, 267, 278, 291, 291, 301, 310, 314, 314, 330, 330, 343, 343, 345, 353, 367, 367, 442, 442, 452, 458, 458, 461, 478, 483, 483, 498, 498, 504, 578, 578, 585, 585, 592, 592, 623, 623, 625, 632, 634, 634, 654, 655, 655, 673, 673, 681, 1000, 1003, 1003, 1006, 1006, 1014, 1038, 1038, 1044, 1044, 1045, 1053, 1083, 1094, 1094, 1110, 1110, 1125, 1125, 1149, 1149, 1181, 1198, 1206], "highest_longitudinal_frequency_at_gamma_cm-1": 1248, "frequencies_at_zone_boundary_cm-1": {"q = (1/2, 0, 1/2)": [56, 72, 73, 87, 89, 97, 102, 102, 117, 120, 126, 134, 148, 152, 158, 158, 163, 164, 171, 177, 184, 196, 211, 215, 216, 222, 224, 228, 234, 250, 263, 267, 270, 282, 284, 297, 304, 308, 319, 325, 333, 333, 336, 339, 345, 362, 368, 371, 446, 448, 450, 454, 456, 458, 477, 481, 487, 496, 501, 505, 577, 578, 587, 588, 594, 596, 621, 621, 625, 625, 632, 634, 663, 663, 665, 666, 673, 677, 1000, 1001, 1005, 1008, 1011, 1012, 1036, 1039, 1049, 1052, 1053, 1056, 1087, 1089, 1105, 1107, 1116, 1129, 1146, 1150, 1179, 1188, 1207, 1212], "q = (0, 0, 3/2)": [58, 58, 61, 86, 86, 98, 98, 104, 104, 110, 120, 146, 150, 150, 169, 169, 171, 171, 176, 178, 184, 195, 195, 200, 221, 221, 224, 230, 230, 245, 265, 279, 279, 283, 283, 284, 303, 322, 323, 323, 325, 325, 344, 357, 357, 357, 357, 372, 446, 446, 452, 452, 452, 462, 475, 484, 484, 497, 497, 508, 579, 579, 586, 586, 590, 597, 624, 628, 628, 629, 629, 630, 660, 660, 669, 669, 670, 674, 1002, 1002, 1006, 1006, 1007, 1017, 1035, 1035, 1047, 1047, 1052, 1072, 1098, 1098, 1102, 1102, 1127, 1127, 1148, 1152, 1152, 1183, 1196, 1247], "q = (0, 1/2, 1)": [63, 65, 66, 86, 92, 101, 103, 105, 106, 111, 118, 129, 133, 156, 160, 161, 166, 179, 188, 189, 190, 195, 204, 205, 213, 219, 220, 226, 238, 242, 268, 275, 283, 287, 290, 294, 308, 310, 316, 318, 320, 327, 334, 349, 350, 354, 363, 364, 445, 448, 448, 454, 457, 457, 479, 482, 487, 494, 501, 506, 576, 578, 589, 590, 594, 596, 621, 621, 627, 631, 632, 637, 653, 660, 664, 668, 673, 679, 1000, 1004, 1005, 1008, 1010, 1011, 1039, 1041, 1044, 1047, 1048, 1053, 1074, 1085, 1110, 1112, 1124, 1127, 1144, 1147, 1181, 1185, 1208, 1216]}, "dispersion_cm-1": {"(ζ, 0, 0)": {"ζ = 0": [0, 0, 0, 80, 80, 115, 117, 118, 129, 131, 131, 138, 138, 152, 152, 166, 166, 180, 180, 180, 182, "…", 1149, 1149, 1181, 1190, 1198, 1206], "ζ = 3/4*": [45, 63, 65, 84, 88, 99, 102, 103, 109, 115, 136, 140, 141, 149, 156, "…", 1151, 1168, 1187, 1198, 1234], "ζ = 3/2": [63, 65, 66, 86, 92, 101, 103, 105, 106, 111, 118, 129, 133, 156, 160, "…", 1147, 1181, 1185, 1208, 1216]}, "(ζ, ζ, 0)": {"ζ = 0": [0, 0, 0, 80, 80, 115, 117, 118, 129, 131, 131, 138, 138, 152, 152, 166, 166, 180, 180, 180, 182, "…", 1149, 1149, 1181, 1190, 1198, 1206], "ζ = 1/3*": [54, 68, 80, 81, 89, 98, 100, 105, 111, 119, 121, 132, 148, 153, 160, "…", 1147, 1183, 1186, 1206, 1213], "ζ = 1/2": [63, 65, 66, 86, 92, 101, 103, 105, 106, 111, 118, 129, 133, 156, 160, "…", 1147, 1181, 1185, 1208, 1216]}, "(0, 0, ζ)": {"ζ = 0": [0, 0, 0, 80, 80, 115, 117, 117, 131, 131, 131, 138, 138, 152, 154, 166, 166, 180, 180, 180, 180, 182, 186, 207, "…", 1135, 1149, 1149, 1181, 1198, 1248], "ζ = 3/4*": [40, 40, 50, 80, 80, 91, 107, 107, 118, 118, 140, 145, 153, 153, 160, 160, 164, 175, 175, 181, 187, 191, 191, "…", 1142, 1150, 1150, 1182, 1197, 1248], "ζ = 3/2": [58, 58, 61, 86, 86, 98, 98, 104, 104, 110, 120, 146, 150, 150, 169, 169, 171, 171, 176, 178, 184, 195, 195, "…", 1148, 1152, 1152, 1183, 1196, 1247]}}, "density_of_states": {"bin_width_cm-1": 100, "percent_of_modes": [6, 16, 13, 12, 10, 7, 12, 0, 0, 0, 14, 8, 2]}, "mean_frequency_cm-1": 523, "mean_frequency_by_element_cm-1": {"Rh": 243, "S": 677, "O": 531}, "debye_temperature_of_the_mean_frequency_K": 1003, "widest_gap_cm-1": 318, "branch_groups": [{"branches": 30, "range_cm-1": [0, 250], "kinetic_energy_percent": {"O": 64, "Rh": 24, "S": 12}}, {"branches": 18, "range_cm-1": [256, 386], "kinetic_energy_percent": {"O": 67, "Rh": 21, "S": 12}}, {"branches": 6, "range_cm-1": [442, 463], "kinetic_energy_percent": {"O": 90}}, {"branches": 3, "range_cm-1": [475, 487], "kinetic_energy_percent": {"O": 94}}, {"branches": 3, "range_cm-1": [494, 508], "kinetic_energy_percent": {"O": 87}}, {"branches": 6, "range_cm-1": [573, 597], "kinetic_energy_percent": {"O": 69, "S": 29}}, {"branches": 6, "range_cm-1": [620, 637], "kinetic_energy_percent": {"O": 76, "S": 21}}, {"branches": 6, "range_cm-1": [653, 681], "kinetic_energy_percent": {"O": 72, "S": 24}}, {"branches": 6, "range_cm-1": [999, 1017], "kinetic_energy_percent": {"O": 92}}, {"branches": 18, "range_cm-1": [1034, 1248], "kinetic_energy_percent": {"O": 63, "S": 37}}], "zero_point_energy_meV_per_atom": 97.2, "vibrational_free_energy_meV_per_atom": {"50 K": 97, "100 K": 96, "200 K": 89, "298 K": 76, "600 K": 6, "1000 K": -137}, "vibrational_entropy_J_per_K_mol_atoms": {"50 K": 1.0, "100 K": 3.8, "200 K": 10.0, "298 K": 15.4, "600 K": 28.4, "1000 K": 39.9}, "isochoric_heat_capacity_J_per_K_mol_atoms": {"50 K": 2.3, "100 K": 6.1, "200 K": 11.8, "298 K": 15.6, "600 K": 21.2, "1000 K": 23.4}, "isochoric_specific_heat_at_298_K_J_per_g_K": 0.536, "mean_on_site_force_constant_N_per_m": {"Rh": 483, "S": 1146, "O": 378}, "rms_displacement_along_one_axis_at_298_K_Å": {"Rh": 0.065, "S": 0.07, "O": 0.104}, "rms_displacement_along_one_axis_at_0_K_Å": {"Rh": 0.032, "S": 0.039, "O": 0.06}, "rms_displacement_by_axis_at_298_K_Å": {"Rh": {"c": 0.065, "perpendicular to c": 0.066}, "S": {"c": 0.072, "perpendicular to c": 0.068}, "O": {"c": 0.11, "perpendicular to c": 0.1}}}, "ground_state": {"method": "r²SCAN", "program": "dft", "energy_above_hull_meV_per_atom": 0, "magnetic_order": "none"}, "notes_on_the_results": {"notes": ["The zone's boundary is listed only where a wave doubles the cell. The softest mode there has 60% of its kinetic energy on O and 32% on Rh. O moves furthest."]}, "run_times": {"this_property": ["r²SCAN single point, 154 runs: from 13 s (34 atoms, 4×4×4 k-mesh) to 87 s (68 atoms, 32 k-points) on 16 vCPUs (AMD EPYC), summing to 2.1 h.", "r²SCAN DFPT permittivity and Born charges with their ground state (34 atoms, 50 k-points, further k-points of its own for the field's response): 24 s on 16 vCPUs (AMD EPYC).", "phonopy, phonon spectrum and thermal properties from given force constants (34 atoms): 60 s on 4 vCPUs (Intel Xeon).", "phonopy, phonon density of states from given force constants (34 atoms): 20 s on 4 vCPUs (Intel Xeon).", "phonopy, phonon dispersion from given force constants (34 atoms): 2 s on 4 vCPUs (Intel Xeon).", "Together these used 34 vCPU-hours."]}}